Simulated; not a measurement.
{"reaction": "Ti(NEt2)4 → Ti(NEt2)3 + NEt2", "what": "Loss of NEt2 from tetrakis(diethylamido)titanium as a radical, in the gas", "ligands": {"NEt2": "diethylamido"}, "about": "Each species is calculated as one uncharged molecule in vacuum, in its lowest form found, whatever its form in a real solid, liquid or vapour. Molecules are chosen to fill series, and some have never been made.", "series": ["Loss of NEt2 from M(NEt2)4 as a radical, in the gas", "Loss of X from TiX4 as a radical, in the gas", "Loss of NEt2 from Ti(NEt2)3Z as a radical, in the gas", "Loss of NEt2 from Ti(NEt2)Z3 as a radical, in the gas", "Loss of NEt2 from Ti(NEt2)ₙCp₄₋ₙ as a radical, in the gas"], "method": {"program": "The DFT code, in Gaussian basis sets, with all electrons and scalar relativity (X2C).", "structures": "Shapes, conformers and spins were searched with the learned potential OrbMol-v2. The lowest few of each spin were then relaxed in PBE0-D3(BJ), which also gave the harmonic vibrations. That used x2c-TZVPPall on C and H, and the energies' basis on other atoms.", "energies": "Single points on those structures, each with a search for lower electronic states, in x2c-TZVPPall (quadruple zeta from K on) with added diffuse functions, and with no counterpoise correction. Open shells are unrestricted, and so is a singlet where that lowers it. Each species has the spin that is lowest in ωB97M-V, which is the main method. ωB97M(2) is a double hybrid. Its second-order term can fail badly for a partly filled d shell, above all in the first row.", "thermal_terms": "An ideal gas at 1 bar, of rigid rotors with PBE0-D3(BJ)'s unscaled harmonic vibrations. The entropy of modes under about 100 cm⁻¹ is damped by Grimme's formula. Only one conformer counts, so entropies and free energies of floppy molecules are rough. All the methods share these terms, and the spin–orbit shift.", "charges_and_bond_orders": "Intrinsic charges and spin populations come from the DFT code's own form of intrinsic atomic orbitals, and bond orders are Wiberg–Mayer indices in similar orbitals.", "spin_orbit_coupling": "Only degenerate radicals' first-order lowering is counted, from their PBE0 orbitals, or for a free atom from the DFT code's built-in PBE atom."}, "check_against_measurements": "This reaction counts as unchecked, as the check had too few cases like it. On 30 measured transition metals' bond enthalpies (nearly all to F, Cl or methyl, and none of them to Zr or Hf), ωB97M-V is off by a mean of 18 kJ/mol (4.8%), and passes the marks that were set beforehand.", "check_of_the_search": "Of 139 random reactions that were searched again, with 2.5 times the effort and other random starts, 0 of 263 species and 2 of 32 saddles came out over 4 kJ/mol lower. The largest fall in a barrier was 41 kJ/mol (13%). The reaction enthalpies moved by a mean of 0.1 kJ/mol (0.04%). That leaves out 1 whose repeat hadn't ended.", "products_less_reactants": {"enthalpy_at_298_K_kJ_per_mol": {"ωB97M-V": 309.8, "PBE0-D3(BJ)": 308.4, "r²SCAN-D4": 313.2, "ωB97M(2)": 335.4}, "agreement": "The 4 values agree on its sign. They span 27 kJ/mol, or 9% of ωB97M-V's.", "its_parts_kJ_per_mol": {"ωB97M-V electronic energy": 323.2, "spin–orbit shift": 0.0, "PBE0-D3(BJ) zero-point energy": -15.8, "heating to 298 K": 2.5}, "PBE0-D3(BJ)_entropy_at_298_K_J_per_mol_K": 217, "ωB97M-V_Gibbs_energy_at_1_bar_kJ_per_mol": {"298 K": 245, "500 K": 201, "700 K": 159}, "D3(BJ)_dispersion's_part_of_PBE0's_value_kJ_per_mol": 45.6}, "the_broken_bond_in_PBE0-D3(BJ)": {"ligand": "NEt2", "distances_Å": {"Ti–N": 1.918}, "bond_order": 0.95, "relaxed_force_constant_N_per_m": 285, "ligand's_intrinsic_charge_e": -0.34, "ligand's_Bader_charge_e": -0.54, "electronic_energy_to_part_the_unrelaxed_fragments_kJ_per_mol": 362, "their_relaxation_afterwards_kJ_per_mol": {"the rest": -31, "the ligand": -10}}, "ceilings_on_the_rate": {"method": "A rough ceiling, as no path was searched: the equilibrium constant, times the rate at which the two products would rejoin if every collision of hard spheres 5 Å across did so, and at most kT/h. A barrier to rejoining, a change of spin or the need to line up makes the real rate lower, perhaps by powers of ten. It's the forward rate alone, in the high-pressure limit, so a small molecule at a reactor's pressure can be far slower, and a surface far faster. The rates aren't checked against measurements, and an error of 10 kJ/mol changes one 8-fold at 300 °C. The methods share their entropies, whose error can be tenfold too, and isn't in the spread.", "200 °C": {"log10_of_the_rate_per_s": {"ωB97M-V": -13.2, "PBE0-D3(BJ)": -13.0, "r²SCAN-D4": -13.5, "ωB97M(2)": -16.0}, "spread_across_methods_in_powers_of_ten": 3.0, "in_ωB97M-V": {"set_by": "the products' parting", "ΔH_kJ_per_mol": 308, "log10_of_the_prefactor_of_exp(−ΔH/RT)_per_s": 20.9}}, "300 °C": {"log10_of_the_rate_per_s": {"ωB97M-V": -7.3, "PBE0-D3(BJ)": -7.1, "r²SCAN-D4": -7.6, "ωB97M(2)": -9.6}, "spread_across_methods_in_powers_of_ten": 2.5, "in_ωB97M-V": {"set_by": "the products' parting", "ΔH_kJ_per_mol": 307, "log10_of_the_prefactor_of_exp(−ΔH/RT)_per_s": 20.7}}, "400 °C": {"log10_of_the_rate_per_s": {"ωB97M-V": -3.1, "PBE0-D3(BJ)": -3.0, "r²SCAN-D4": -3.4, "ωB97M(2)": -5.1}, "spread_across_methods_in_powers_of_ten": 2.1, "in_ωB97M-V": {"set_by": "the products' parting", "ΔH_kJ_per_mol": 306, "log10_of_the_prefactor_of_exp(−ΔH/RT)_per_s": 20.6}}}, "species": [{"species": "Ti(NEt2)4", "name": "tetrakis(diethylamido)titanium", "formula": "C16H40N4Ti", "spin": "singlet", "starts_relaxed": {"by the learned potential": 104, "by DFT, until clearly higher": 2}, "in_PBE0-D3(BJ)": {"bonds_to_the_centre": [{"ligand": "NEt2", "count": 2, "distances_Å": {"Ti–N": 1.918}, "bond_order": 0.95, "relaxed_force_constant_N_per_m": 285, "ligand's_intrinsic_charge_e": -0.34}, {"ligand": "NEt2", "count": 2, "distances_Å": {"Ti–N": 1.902}, "bond_order": 0.95, "relaxed_force_constant_N_per_m": 295, "ligand's_intrinsic_charge_e": -0.32}], "angles_degrees": {"N–Ti–N": [107, 108, 109, 112]}, "centre's_charge_e": {"intrinsic": 1.32, "Bader": 2.12}, "dipole_moment_D": 0.37, "highest_filled_level_eV": -5.61, "orbital_gap_eV": 5.08, "zero_point_energy_kJ_per_mol": 1457.2, "entropy_at_298_K_J_per_mol_K": 799, "strongest_harmonic_infrared_bands_[cm⁻¹,km/mol]": [[905, 214], [1038, 190], [1225, 176], [3046, 206], [3122, 323]], "atoms_Å": "Ti 0.000 0.000 0.000; C 2.257 0.825 2.154; C 1.518 -0.439 2.549; N 0.357 -0.738 1.734; C -0.447 -1.796 2.317; C -1.344 -1.332 3.457; H 2.619 0.772 1.126; H 1.613 1.701 2.236; H 3.118 0.973 2.809; H 2.218 -1.291 2.529; H 1.211 -0.339 3.599; H 0.211 -2.602 2.679; H -1.067 -2.243 1.537; H -1.913 -2.169 3.868; H -0.770 -0.889 4.272; H -2.053 -0.580 3.102; C 3.493 -1.555 -0.693; C 2.094 -1.367 -1.260; N 1.543 -0.033 -1.111; C 2.240 1.026 -1.799; C 2.138 0.950 -3.316; H 3.515 -1.311 0.370; H 4.226 -0.925 -1.201; H 3.812 -2.592 -0.813; H 2.085 -1.677 -2.315; H 1.420 -2.070 -0.751; H 3.300 1.050 -1.509; H 1.821 1.975 -1.460; H 1.092 0.961 -3.630; H 2.597 0.040 -3.708; H 2.645 1.800 -3.778; C -3.744 -0.296 -1.064; C -2.673 -0.984 -0.229; N -1.363 -1.038 -0.843; C -1.265 -1.848 -2.036; C -1.378 -3.345 -1.777; H -3.439 0.722 -1.310; H -4.685 -0.250 -0.512; H -3.937 -0.828 -1.997; H -3.017 -1.993 0.043; H -2.582 -0.449 0.723; H -0.304 -1.640 -2.509; H -2.027 -1.552 -2.771; H -1.262 -3.906 -2.707; H -2.348 -3.612 -1.352; H -0.605 -3.672 -1.079; C -0.343 3.837 -1.093; C -0.983 2.463 -0.958; N -0.657 1.768 0.272; C -1.049 2.433 1.493; C -2.547 2.670 1.629; H -0.740 4.536 -0.354; H 0.738 3.783 -0.950; H -0.540 4.255 -2.082; H -0.658 1.837 -1.799; H -2.070 2.568 -1.083; H -0.527 3.396 1.596; H -0.713 1.813 2.326; H -2.927 3.341 0.857; H -3.098 1.730 1.556; H -2.772 3.123 2.597"}}, {"species": "Ti(NEt2)3", "name": "tris(diethylamido)titanium", "formula": "C12H30N3Ti", "spin": "doublet", "⟨S²⟩_in_ωB97M-V": 0.754, "starts_relaxed": {"by the learned potential": 48, "by DFT, until clearly higher": 2}, "in_PBE0-D3(BJ)": {"bonds_to_the_centre": [{"ligand": "NEt2", "count": 3, "distances_Å": {"Ti–N": 1.921}, "bond_order": 0.91, "relaxed_force_constant_N_per_m": 250, "ligand's_intrinsic_charge_e": -0.38}], "angles_degrees": {"N–Ti–N": [120, 121]}, "centre's_charge_e": {"intrinsic": 1.14, "Bader": 1.75}, "centre's_intrinsic_spin_population": 1.09, "dipole_moment_D": 0.13, "highest_filled_level_eV": -4.69, "orbital_gap_eV": 4.1, "zero_point_energy_kJ_per_mol": 1088.8, "entropy_at_298_K_J_per_mol_K": 679, "strongest_harmonic_infrared_bands_[cm⁻¹,km/mol]": [[907, 175], [2955, 389], [2980, 139], [3046, 147], [3122, 238]], "atoms_Å": "Ti 0.000 0.000 0.000; C -3.328 1.376 -1.416; C -2.785 0.320 -0.463; N -1.712 0.775 0.397; C -2.108 1.787 1.344; C -1.056 2.026 2.408; H -3.779 2.210 -0.876; H -4.094 0.949 -2.066; H -2.525 1.772 -2.041; H -3.613 -0.079 0.147; H -2.422 -0.525 -1.063; H -2.330 2.742 0.843; H -3.049 1.480 1.828; H -1.386 2.793 3.111; H -0.113 2.357 1.967; H -0.858 1.109 2.967; C 0.762 3.075 -1.004; C 1.865 2.437 -0.184; N 1.605 1.049 0.102; C 2.746 0.333 0.635; C 3.205 0.804 2.008; H 0.989 4.123 -1.207; H 0.644 2.558 -1.959; H -0.196 3.033 -0.482; H 2.001 3.019 0.741; H 2.818 2.522 -0.731; H 2.490 -0.732 0.710; H 3.591 0.391 -0.070; H 2.385 0.739 2.727; H 3.551 1.839 1.983; H 4.031 0.187 2.370; C 0.933 -2.903 -2.616; C 1.249 -2.386 -1.220; N 0.107 -1.844 -0.515; C -0.953 -2.788 -0.223; C -0.543 -3.917 0.711; H 0.469 -2.119 -3.217; H 0.251 -3.756 -2.589; H 1.846 -3.229 -3.118; H 1.730 -3.186 -0.640; H 1.999 -1.593 -1.311; H -1.777 -2.239 0.244; H -1.365 -3.218 -1.148; H -1.403 -4.549 0.945; H 0.222 -4.557 0.267; H -0.146 -3.514 1.645"}}, {"species": "NEt2", "name": "diethylaminyl radical", "formula": "C4H10N", "smiles": "CC[N]CC", "spin": "doublet", "⟨S²⟩_in_ωB97M-V": 0.754}], "run_times": ["search over shapes, conformers and spins, with the learned potential OrbMol-v2, 3 runs (15 to 61 atoms): 29 to 3,073 s each on 4 vCPUs (AMD EPYC).", "PBE0-D3(BJ) relaxations and vibrations, in the DFT code (61 atoms): 1,151 s on 32 vCPUs (AMD EPYC).", "single points in four functionals, with PBE0's charges and bond orders, in the DFT code (61 atoms): 461 s on 32 vCPUs (AMD EPYC).", "PBE0-D3(BJ) relaxations and vibrations, in the DFT code (46 atoms): 2,082 s on 16 vCPUs (AMD EPYC).", "single points in four functionals, with PBE0's charges and bond orders, in the DFT code (46 atoms): 802 s on 16 vCPUs (AMD EPYC).", "PBE0-D3(BJ) relaxations and vibrations, in the DFT code (15 atoms): 48 s on 4 vCPUs (AMD EPYC).", "single points in four functionals, with PBE0's charges and bond orders, in the DFT code (15 atoms): 64 s on 4 vCPUs (AMD EPYC).", "PBE0-D3(BJ) single points of the two unrelaxed fragments, in the DFT code (46 atoms): 50 s on 16 vCPUs (AMD EPYC)."]}